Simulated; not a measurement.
{"formula": "Ta2Fe3Pt4", "space_group": "C2/m", "property": "magnetocrystalline anisotropy and orbital moments", "method": {"name": "r²SCAN with spin–orbit coupling, in the projected form, by second variation, summed by tetrahedra, without the spins' canting", "program": "dft", "known_error": "On 20 ferromagnetic metals in our tests, given their measured structures and orders, it had the measured easy direction for 16 and the anisotropy constant within a factor of two for 10, but another order can reverse its sign. r²SCAN has no unique form for spins that can tilt. On 60 random magnets with small cells, in the DFT code but with smearing, older PAW data and coarser k-meshes, the spin–orbit part in its multicollinear form, which we trust less, differed from the projected form's by a median of 21%, and had the other sign for 6."}, "notes": ["The anisotropy field is 2K/M, the magnetic hardness is √(K/μ₀M²), and the bound on the energy product is for a coercivity as large as that field.", "With so heavy an element, second variation can be a third off a self-consistent result.", "The anisotropy is for 0 K, and includes the dipolar energy. We haven't tested the orbital moments against measurements.", "An element's sites are numbered as they come in the structure.", "The remaining notes are on the crystal's structure and ground state.", "r²SCAN puts the magnetic metals Cr, Fe and Co too low in energy beside many of their compounds, so one that has been made can seem unstable, most of all where that element is among its competing phases.", "r²SCAN can give a metal moments that are too large, or that the real one lacks, and can choose the wrong order."], "structure": {"cell": {"a": 8.802, "b": 3.84, "c": 8.256, "beta": 108.52}, "sites": [["Ta", "4i", 0.3324, 0, 0.7769], ["Fe", "2a", 0, 0, 0], ["Fe", "4i", 0.3366, 0, 0.4477], ["Pt", "4i", 0.0072, 0, 0.3356], ["Pt", "4i", 0.3336, 0, 0.1123]], "relaxed_in": "r²SCAN", "starting_structure": "a calculated one from the Alexandria database"}, "values": {"anisotropy_constant_MJ_per_m3": 1.38, "anisotropy_energy_meV_per_magnetic_atom": 0.38, "easy_axis": "[0.84 0 1]", "hard_axis": "b", "direction_is_clear_of_the_k_point_error": true, "anisotropy_field_T": 4.7, "magnetic_hardness_parameter": 1.78, "bound_on_the_energy_product_kJ_per_m3": 108, "spin_magnetisation_T": 0.74, "orbital_moments_μB": {"spins along [0.84 0 1]": {"Ta": -0.018, "Fe1": 0.063, "Fe2": 0.073, "Pt1": 0.038, "Pt2": 0.028}, "spins along [1 0 −0.86]": {"Ta": -0.012, "Fe1": 0.079, "Fe2": 0.072, "Pt1": 0.041, "Pt2": 0.023}}}, "ground_state": {"method": "r²SCAN", "program": "dft", "energy_above_hull_meV_per_atom": 68, "magnetic_order": "ferromagnetic"}, "notes_on_the_results": {"notes": ["Spin–orbit coupling is added to the collinear state by second variation. In r²SCAN the spin moments within atomic spheres are Ta −0.29, Fe1 2.88, Fe2 3.02, Pt1 0.16, Pt2 0.12 μB.", "The easiest direction is [0.84 0 1]. Spins along [1 0 −0.86] cost 0.379 meV per magnetic atom more, and along b, the hardest, 0.473. The barrier between the first two is K = 1.38 MJ/m³, to within about 0.07 from the k-points and how they are summed.", "In meV per magnetic atom, the energy along [1 0 −0.86] less that along [0.84 0 1] is made of +0.395 from spin–orbit coupling in second variation with smearing, +0.003 from removing the smearing and −0.020 from the dipolar fields between the atoms (without a sample's shape). Half the change in each element's spin–orbit energy is Ta −0.058, Fe −0.221, Pt +0.711. That splits what two elements cause together equally between them, and would add up to the first part if second order were exact.", "Orbital moments are means over a site's atoms, projected on orthogonalised (Löwdin) atomic orbitals, in second variation, and positive where parallel to the atom's spin.", "The dipolar part is summed over the spin density of the run without spin–orbit coupling. It leaves out each atom's field on itself, taking an atom to be all the points that lie nearest to it.", "In its projected form, r²SCAN sees the spin density only along the direction that is being tested, so a tilt of the spins away from that direction has no exchange field. Symmetry lets the spins cant when they lie along some of these directions. The projected form leaves out the energy of that canting, which can exceed the whole anisotropy, and reverse its sign.", "The finest k-mesh has 8,100 points. The directions' energies are summed on it by tetrahedra, which have no smearing but converge more slowly with the k-mesh. The density, the spin and orbital moments and the elements' shares have a Gaussian smearing of 0.1 eV. The PAW data and the cutoff, of 627 eV, are the defaults of the DFT code."]}, "run_times": {"this_property": ["r²SCAN single point (9 atoms, 300 k-points, spin-polarised): 30 s on 8 vCPUs (Intel Xeon).", "NumPy and SciPy, dipolar sum over the spin density: 3 s on 8 vCPUs (Intel Xeon).", "r²SCAN single point with force-theorem magnetic anisotropy, continued from the converged state, 2 runs (9 atoms, 300 k-points, spin-polarised): 5.2 min (2,400-point k-mesh for the non-self-consistent bands) and 15 min (8,100-point k-mesh for the non-self-consistent bands) on 8 vCPUs (Intel Xeon).", "Together these used 2.8 vCPU-hours."]}}